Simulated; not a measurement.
{"formula": "Ag2HgGeTe2Se2", "space_group": "C2", "property": "orbital make-up of the electronic states", "method": {"name": "r²SCAN+rVV10, with Löwdin's projections of the states", "program": "our DFT code", "known_error": "In our tests on 61 crystals, our DFT code and VASP agreed within 0.05 eV on a centre and 1 point on a share nine times in ten, but another choice of orbitals often changes a share by 10 to 60% of itself, and typically moves a centre by 0.1 eV, or by 0.3 for an early metal's d and 0.7 for a metal's p."}, "notes": ["Our DFT code projects the states on free atoms' orbitals, made orthogonal by Löwdin's method, and our own script averages over energy, so counts and shares are approximate.", "A shell's centre is the mean energy of the middle 80% of its filled states, over all its element's atoms, and its marks are the means around their 10% and 90% points. Its count includes its share of the bonds, so a formally empty shell has one too.", "Energies are from the valence-band top, and states are counted down to −12 eV, or −17 for Hg 5d, Ge 4s, Ge 4p, Te 5s, Te 5p and Se 4p. A shell may have gaps between its marks, so its centre is a mean and needn't be a level. Weight in a distant band can pull a mark far out, and the centre too.", "The shares of the highest filled and the lowest empty state are means over any states that are degenerate with them. Those within 0.3 eV can differ, since a flatter band nearby can outweigh that state.", "The rest of the states lies in shells that aren't named, such as most elements' outer s, or in no orbital, as between the atoms. Most metals' empty p shells aren't projected on, so their neighbours' counts and shares take in part of that weight.", "These states are calculated without spin–orbit coupling, which would split Hg 5d, Se 4p and Te 5p, and could mix or swap the make-up of the band edges.", "The remaining notes are on the crystal's structure and ground state.", "The ground state's two gaps alone don't show whether spin–orbit coupling has inverted the bands.", "r²SCAN+rVV10 puts Cu's and Ag's filled d levels too high, so such a compound's gap is typically 0.6 to 1.1 eV too narrow, and can close."], "caution": "Some of these results are doubtful; see the notes after them.", "values": {"filled_shells": {"Ag 4d": {"electrons_per_atom": 9.9, "centre_eV": -3.82, "lower_mark_eV": -4.7, "upper_mark_eV": -2.1}, "Hg 5d": {"electrons_per_atom": 10.0, "centre_eV": -7.06, "lower_mark_eV": -7.3, "upper_mark_eV": -6.4}, "Ge 4s": {"electrons_per_atom": 1.4, "centre_eV": -9.74, "lower_mark_eV": -14.1, "upper_mark_eV": -5.9}, "Ge 4p": {"electrons_per_atom": 2.3, "centre_eV": null, "lower_mark_eV": null, "upper_mark_eV": -2.1}, "Te 5s": {"electrons_per_atom": 1.8, "centre_eV": -11.38, "lower_mark_eV": -12.0, "upper_mark_eV": -6.2}, "Te 5p": {"electrons_per_atom": 4.5, "centre_eV": -2.72, "lower_mark_eV": -5.7, "upper_mark_eV": -0.6}, "Se 4p": {"electrons_per_atom": 4.7, "centre_eV": -3.06, "lower_mark_eV": -6.0, "upper_mark_eV": -0.8}}, "shares_within_0.3_eV_of_the_valence_band_top_percent": {"Te 5p": 45, "Se 4p": 32, "Ag 4d": 17, "Hg 5d": 1, "Ge 4p": 1, "the rest": 3}, "shares_within_0.3_eV_of_the_conduction_band_bottom_percent": {"Te 5p": 35, "Se 4p": 16, "Ge 4s": 9, "Ag 4d": 8, "Te 5s": 5, "Ge 4p": 1, "Hg 5d": 1, "the rest": 27}, "shares_of_the_highest_filled_state_percent": {"Se 4p": 40, "Te 5p": 39, "Ag 4d": 17, "Hg 5d": 1, "the rest": 2}, "shares_of_the_lowest_empty_state_percent": {"Te 5p": 39, "Se 4p": 13, "Ag 4d": 11, "Ge 4s": 7, "Te 5s": 5, "the rest": 24}}, "structure": {"cell": {"a": 13.499, "b": 6.108, "c": 6.079, "beta": 115.28}, "sites": [["Ag", "4c", 0.2451, 0, 0.2891], ["Hg", "2a", 0, 0.4065, 0], ["Ge", "2b", 0, 0.9214, 0.5], ["Te", "4c", 0.1357, 0.1824, 0.8364], ["Se", "4c", 0.1112, 0.7208, 0.3556]], "relaxed_in": "r²SCAN+rVV10", "starting_structure": "a calculated one from the Open Quantum Materials Database"}, "ground_state": {"method": "r²SCAN+rVV10", "program": "our DFT code", "energy_above_hull_meV_per_atom": 32, "magnetic_order": "none"}, "notes_on_the_results": {"notes": ["Part of Ge 4p lies far down, among the s bands, which pull its lower mark down to −12.7 eV, and can pull its centre too, which comes out at −5.34 eV, so neither is given as a value.", "At the conduction-band bottom the band is so light that few k-points lie near it, so the shares within 0.3 eV of it may be off by 10 points.", "The remaining notes are on the crystal's structure and ground state.", "The crystal's relaxation moved far from the starting structure."]}, "run_times": {"this_property": ["Our DFT code, r²SCAN+rVV10 single point with density of states (8 atoms, 6×6×6 k-mesh, 10×10×10 k-mesh for the density of states): 60 s on 16 vCPUs (AMD EPYC)."]}}